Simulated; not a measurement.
{"formula": "Cu2CdSnSe2S2", "space_group": "C2", "property": "elastic stiffness", "method": {"name": "r²SCAN, from the stresses under strains of about 1% with the atoms relaxed, at 0 K", "program": "dft", "known_error": "In our tests of r²SCAN on semiconductors and insulators without moments, the bulk modulus was typically 6% from the measured one (167 crystals), and the shear modulus 4%, mostly too high (57)."}, "notes": ["The constants are the independent ones, in Voigt's notation, with x along a and y in the plane of a and b.", "The first three moduli are a polycrystal's, as Hill's means of Reuss's and Voigt's bounds, and they give the sound speeds and the Debye temperature. The hydrostatic bulk modulus is a single crystal's, in the limit of zero pressure. The minimum conductivity is Cahill's estimate of what vibrations alone would carry in the same solid fully disordered, at high temperature, and isn't the crystal's.", "An elastically stable crystal can still have unstable vibrations.", "The values leave out spin–orbit coupling.", "The remaining notes are on the crystal's structure and ground state.", "r²SCAN puts Cu's and Ag's filled d levels too high, so such a compound's gap is typically 0.6 to 1.1 eV too narrow, and can close."], "structure": {"cell": {"a": 12.514, "b": 5.706, "c": 5.722, "beta": 116.73}, "sites": [["Cu", "4c", 0.2497, 0, 0.7203], ["Cd", "2a", 0, 0.992, 0], ["Sn", "2b", 0, 0.5105, 0.5], ["Se", "4c", 0.143, 0.2598, 0.8858], ["S", "4c", 0.1374, 0.7453, 0.3945]], "relaxed_in": "r²SCAN", "starting_structure": "a calculated one from the Open Quantum Materials Database"}, "values": {"bulk_modulus_GPa": 65.8, "shear_modulus_GPa": 23.7, "young_modulus_GPa": 63.5, "poisson_ratio": 0.34, "elastically_stable": true, "elastic_constants_GPa": {"C11": 95.3, "C12": 56.4, "C13": 44.3, "C22": 85.1, "C23": 57.2, "C33": 96.1, "C44": 34.6, "C55": 20.8, "C66": 33.9, "C15": -8.7, "C25": -0.3, "C35": 7.9, "C46": -1.2}, "density_g_per_cm3": 5.28, "hydrostatic_bulk_modulus_GPa": 65.8, "bulk_modulus_bounds_GPa": [65.8, 65.8], "shear_modulus_bounds_GPa": [21.7, 25.8], "universal_anisotropy_index": 0.95, "bulk_over_shear_modulus": 2.77, "young_moduli_along_x_y_z_GPa": [52.7, 39.0, 52.8], "linear_compressibilities_along_x_y_z_per_TPa": [5.32, 4.84, 5.04], "longitudinal_sound_speed_km_per_s": 4.29, "transverse_sound_speed_km_per_s": 2.12, "mean_sound_speed_km_per_s": 2.38, "debye_temperature_K": 250, "minimum_lattice_thermal_conductivity_W_per_m_K": 0.59}, "ground_state": {"method": "r²SCAN", "program": "dft", "energy_above_hull_meV_per_atom": 16, "magnetic_order": "none"}, "run_times": {"this_property": ["r²SCAN relaxation in a fixed cell for the elastic constants, 8 runs (8 atoms, 12×12×12 k-mesh): from 4.5 min to 20 min (both of those: 6 steps) on 16 vCPUs, summing to 75 min."]}}